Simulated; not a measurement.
{"formula": "La3AgO6", "space_group": "P2/m", "property": "point defect", "of": {"defect": "C on O's site", "site": ["O", "4o", 0.1375, 0.2487, 0.8332]}, "method": {"name": "r²SCAN supercell at one k-point, searched from several starting structures in PBEsol, corrected for its size, and set against HSE06's band edges", "program": "VASP 6.6.1, with our DFT code for the band edges and the permittivity, and pydefect 0.10.1 for the correction", "known_error": "Twenty-four acceptors' levels were 0.26 eV from measured ones on average, and mostly too deep; formation energies were 0.5 eV off for Schottky and Frenkel pairs, nearly all in halides, and a like calculation of neutral oxygen vacancies was 0.8 eV off."}, "notes": ["The remaining notes are on the crystal's structure and ground state.", "In our tests on oxides and fluorides of Cu or Ag that is beyond divalent, the gap in r²SCAN was typically 45 to 65% narrower than HSE06's, which may itself be too wide."], "caution": "Some of these results are doubtful; see the notes after them.", "structure": {"cell": {"a": 3.979, "b": 5.754, "c": 6.978, "beta": 104.16}, "sites": [["Ag", "1a", 0, 0, 0], ["La", "1c", 0, 0, 0.5], ["La", "2n", 0.3854, 0.5, 0.2258], ["O", "2l", 0.5, 0.2538, 0.5], ["O", "4o", 0.1375, 0.2487, 0.8332]], "relaxed_in": "r²SCAN", "starting_structure": "a calculated one, made by putting other elements into a structure from the Materials Project or the Crystallography Open Database and relaxing it with the learned potential PET-OMat"}, "values": {"stable_charges": null, "transition_levels": null, "formation_energy_with_fermi_level_at_valence_band_top_eV": null, "formation_energy_with_fermi_level_in_mid_gap_eV": null}, "ground_state": {"method": "r²SCAN", "program": "our DFT code", "energy_above_hull_meV_per_atom": 0, "magnetic_order": "none"}, "notes_on_the_results": {"notes": ["Charges from +4 to −2 were calculated, in a supercell of 60 atoms whose images lie 10.5 Å apart. There, at one mean-value k-point, away from Γ, VASP relaxed 26 defect structures with PBEsol, and then, with r²SCAN, the best at each charge that the defect held. A relaxation stops, often at its first step in the second functional, once it is predicted to gain under 4 meV more in the first or 8 meV in the second, and that gain is counted. One that runs out of steps may have up to 50 meV left. The size correction (after Kumagai and Oba) uses a static permittivity of 15 to 22 by axis. Of three sites it is on the one that is lowest at a charge of −2, by 0.01 and 5.73 eV in PBEsol. Its other charges were started only there, and on another site its levels may differ.", "The band edges are HSE06's, by our DFT code, 2.5 eV apart. Aligned by the mean electrostatic potential, HSE06's valence-band top lies 0.76 eV below r²SCAN's, and its conduction-band bottom 0.32 eV above r²SCAN's, whose gap is 1.39 eV with the supercell's settings. Unless it is said below, a deep level stays put while those edges move, so its depth changes by that edge's shift.", "The defect's levels aren't settled, since at a charge of 0 a run didn't finish or didn't settle.", "The study goes on without counting those runs of the defect, so none of the numbers below is settled. As the Fermi level rises through the gap, the defect's charge goes from +4 to +3, then +2, then +1, then −1. (+4/+3) lies 1.24 eV above the valence-band top and 1.23 eV below the conduction-band bottom: its electron traps itself on and around one Ag (one with 4 O neighbours). That comes from the closed shell's own orbital, counted from the band edge, which avoids the self-interaction that spreads such a carrier. This level moves with that edge, so HSE06's shift is no part of its depth. In our tests an electron that spreads this far over its neighbours came out up to 1 eV deeper than in HSE06, where that charge often wasn't stable. (+3/+2) isn't settled: at a charge of +2, a further electron may well be held like the one before it, but this method can't show by how much. (+2/+1) isn't settled: at a charge of +2, a further electron may well be held like the one before it, but this method can't show by how much. (+1/−1) isn't settled: at a charge of +1, a further electron may well be held like the one before it, but this method can't show by how much. The charge of −1 may not be stable at all, since the state at a charge of 0 may lie lower.", "At a charge of −1, with one unpaired electron and 40% of the atoms' spin on one Ag, it has 1 O at 1.24 Å, 1 Ag at 1.99 Å and 1 La at 2.66 Å, where O had 1 Ag at 2.00 Å and 3 La at 2.48 to 2.67 Å (of which 2 La are now 2.99 to 3.08 Å away), and lies 0.4 Å off the site, and one O atom has moved 2.1 Å towards the defect's site. At a charge of +4, it has 2 O at 1.25 to 1.29 Å, 1 Ag at 1.99 Å and 1 La at 2.68 Å, where O had 1 Ag at 2.00 Å and 3 La at 2.48 to 2.67 Å (of which 2 La are now 2.91 to 3.34 Å away), and lies 0.7 Å off the site, and one O atom has moved 1.9 Å towards the defect's site. At a charge of +3 the defect has the trapped electron. 37% of its orbital is on one Ag, with 49% in all on four O nearby. The Ag's 4 bonds to O, of 1.97 to 2.04 Å, lengthen by 0.11 Å.", "Formation energy, not settled: 5.85 eV with the Fermi level in mid-gap (0.91 eV at the valence-band top and 8.67 eV at the conduction-band bottom), with chemical potentials, counted from the elements at 0 K, of −4.87 eV for C and −0.55 eV for O, in equilibrium with solid La₂AgO₄ (structure by analogy), solid La₂O₃ from the Materials Project and solid La₂O₂(CO₃) from the Materials Project. By these energies the crystal can't form from O₂ at 1000 K and 1 bar (−1.10 eV for O), so the growth that needs the least of that gas is taken, whether or not it is the best.", "At a charge of +3 the defect can capture a hole from the valence-band top, which frees 1.24 eV. Its luminescence isn't settled, since its levels aren't, so these numbers are only for information. The atoms then move, by 1.9 amu^½ Å in mass-weighted distance, and give 0.67 eV to phonons, so the emission peaks at 0.57 eV. Of that relaxation, 0.17 eV is the correction for the cell's size, mostly for the ions' polarisation beyond it. The motion and its forces are only those within the cell. By the forces that set off that motion, the phonons' mean energy is 54 meV, and so the Huang–Rhys factor is 13. That makes the band 0.45 eV wide at half its height in the cold, and 0.51 eV at 300 K. The two states' parabolas cross 0.12 eV up, which is the classical barrier to capture without light. Any error in HSE06's gap passes into these energies.", "At a charge of 0 at least one starting structure didn't settle, or rearranged the whole cell, and is left out.", "These further numbers aren't settled. By r²SCAN's own states, at +4, +3, +2, +1, 0, −1 and −2, without the trapped one, the metastable (+1/0) lies 0.89 eV below the conduction-band bottom, (+4/0) lies 0.43 eV below the conduction-band bottom, (0/−1) lies 0.38 eV below the conduction-band bottom, the metastable (+2/+1) lies 0.31 eV below the conduction-band bottom and the metastable (+3/+2) lies 0.11 eV below the conduction-band bottom.", "No charge more positive than +4 was calculated, though it may reach one, so a level may be missing, and the formation energy too high. Only the nearest neighbours are listed, so longer bonds may be left out.", "The remaining notes are on the crystal's structure and ground state.", "The crystal's relaxation began in space group P-1 with 10 atoms in the primitive cell, and ended within 0.03 Å of the higher symmetry of space group P2/m."]}, "run_times": {"this_property": ["Our DFT code, r²SCAN single point (10 atoms, 60 k-points): 18 s on 4 vCPUs (Intel Xeon).", "Our DFT code, r²SCAN single point (10 atoms, 256 k-points): 6 s on 16 vCPUs (AMD EPYC).", "Our DFT code, HSE06 single point with band energies (10 atoms, 108 k-points, bands at 4 k-points): 3.4 min on 16 vCPUs (Intel Xeon).", "Our DFT code, r²SCAN single point with band energies (10 atoms, 128 k-points, bands at 4 k-points): 22 s on 4 vCPUs (Intel Xeon).", "Our DFT code, r²SCAN DFPT Γ-point phonons, permittivity and Born charges with their ground state (10 atoms, 90 k-points, further k-points of its own for the field's response): 38 s on 16 vCPUs (AMD EPYC).", "pydefect, finite-size charge corrections, 31 runs: 2 to 4 s each on 4 vCPUs, summing to 82 s.", "Its runs, timed or not, include those on the perfect crystal, and any on an element, but not those behind its hull of competing phases."]}}